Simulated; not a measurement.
{"formula": "NiCu3", "space_group": "R-3m", "property": "electric field gradients and quadrupole couplings", "method": {"name": "r²SCAN", "program": "our DFT code", "known_error": "In our tests on 74 crystals, none a known magnet or with a U, 83 quadrupole couplings lay typically 10% from the measured ones, but small ones can be far off, and in four salts with nearly degenerate d orbitals Fe's Mössbauer splittings were mostly 1.6 to 3 times too large."}, "notes": ["The gradients are for atoms at rest. Vzz is the tensor's principal value of largest size. A coupling is the size of eQVzz/h, for the isotope's tabulated quadrupole moment Q (Stone, IAEA, INDC(NDS)-0833, 2021). A site's number counts its element's sites in the structure's order.", "The gradient at Ni is less sure than the known error says. In our repeats of gradients over 0.3 × 10²¹ V/m² that passed our other checks, our DFT code's and VASP's sizes differed by over a quarter at 17 of 48 sites of Ni and 12 of 44 of Ir, against 4% of all others.", "The gradients are those of the magnetic state, whose order, uneven filling of the orbitals or slight distortion can give a site a gradient or an asymmetry that the structure's symmetry forbids. Where it makes a site's atoms differ, the largest is given. An NQR line leaves out the hyperfine field of that order, which would split it."], "caution": "Some of these results are doubtful; see the notes after them.", "structure": {"cell": {"a": 2.503, "c": 24.64}, "sites": [["Ni", "3a", 0, 0, 0], ["Cu", "3b", 0, 0, 0.5], ["Cu", "6c", 0, 0, 0.251]], "relaxed_in": "r²SCAN", "starting_structure": "a calculated one from the Alexandria database"}, "values": {"sites": {"Ni": {"Vzz_1e21_V_per_m2": -3.66, "asymmetry": 0.0, "isotope": "61Ni", "quadrupole_coupling_size_MHz": 14.3, "highest_NQR_line_MHz": 7.17}, "Cu1": {"Vzz_1e21_V_per_m2": -0.25, "asymmetry": 0.0, "Vzz_axis": "along c", "isotope": "63Cu", "quadrupole_coupling_size_MHz": 1.31, "highest_NQR_line_MHz": 0.656}, "Cu2": {"Vzz_1e21_V_per_m2": -0.2, "asymmetry": 0.0, "Vzz_axis": "along c", "isotope": "63Cu", "quadrupole_coupling_size_MHz": 1.05, "highest_NQR_line_MHz": 0.527}}}, "ground_state": {"method": "r²SCAN", "program": "our DFT code", "energy_above_hull_meV_per_atom": 16, "magnetic_order": "ferromagnetic", "kind_of_order_is_decided_in_this_method": false}, "notes_on_the_results": {"notes": ["At Cu1, a coarser mesh of k-points changes the gradient by 18%.", "By Löwdin's projections, Cu1's d orbitals hold 9.80 electrons, and dxy + dx²−y² − (dxz + dyz)/2 − dz² is 0.00, with z along the axis of Vzz; Cu2's d orbitals hold 9.79 electrons, and dxy + dx²−y² − (dxz + dyz)/2 − dz² is +0.01, with z along the axis of Vzz. These counts move charge from anions to cations, so they compare only between sites with like neighbours, and to about 0.03 electron. A positive imbalance makes Vzz more positive, but uneven p orbitals, which aren't counted, often outweigh it.", "At Ni, a coarser mesh of k-points may change the gradient by up to a quarter, or by 0.04 × 10²¹ V/m² where it is small.", "The remaining notes are on the crystal's structure and ground state.", "The magnetic order is undecided, since the lowest states are too close to rank with confidence. DFT often gives a metal weak moments that the real one lacks, so this one's may not be real."]}, "run_times": {"this_property": ["Our DFT code, r²SCAN single point with electric field gradients, 2 runs (4 atoms, spin-polarised): 30 s (8,192 k-points) and 84 s (21,296 k-points) on 16 vCPUs (AMD EPYC).", "Our DFT code, r²SCAN single point (4 atoms, 5,400 k-points, spin-polarised): 53 s on 16 vCPUs (Intel Xeon).", "Together these used 45 vCPU-minutes."]}}